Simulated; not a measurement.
{"formula": "Ba2GaNbO6", "space_group": "Fm-3m", "property": "point defect", "of": {"defect": "F on O's site"}, "method": {"name": "r²SCAN supercell at one k-point, searched from several starting structures in PBEsol, relaxed in VASP, given its energies by single points in our DFT code, corrected for its size, and set against HSE06's band edges", "program": "VASP 6.6.1 for the supercells' structures, with our DFT code for their energies, our DFT code for the band edges and the permittivity, and pydefect 0.10.1 for the correction", "known_error": "Twenty donors' levels were 0.15 eV from measured ones on average, but the seven deeper than 0.1 eV were 0.4 off and the worst 1.4; formation energies were 0.5 eV off for Schottky and Frenkel pairs, nearly all in halides, and a like calculation of neutral oxygen vacancies was 0.8 eV off. All those tests but the oxygen vacancies' had VASP's energies for the supercells, and not our DFT code's. The cells weren't relaxed again in our DFT code, which would usually change the energies only slightly. A capture's relaxation and emission peak are more sensitive to that."}, "notes": ["Charges from +1 to −1 were calculated, in a supercell of 60 atoms whose images lie 9.9 Å apart. There, at one mean-value k-point, away from Γ, VASP relaxed eight defect structures with PBEsol, and then, with r²SCAN, the best at each charge that the defect held. A relaxation stops, often at its first step in the second functional, once it is predicted to gain under 4 meV more in the first or 8 meV in the second, and that gain is counted. One that runs out of steps may have up to 50 meV left. The size correction (after Kumagai and Oba) uses a static permittivity of 33.", "Only the nearest neighbours are listed, so longer bonds may be left out. In such a compound of Nb, HSE06's gap may be too wide as well as too narrow, and the levels' depths err with it. The edges' error also passes into the formation energies of charged states, and of those with a shallow or localised carrier.", "The remaining notes are on the crystal's structure and ground state.", "In a wide-gap oxide of Ti, V, Nb, Ta, Mo or W, the gap in r²SCAN is typically 0 to 15% below the measured edge of absorption, by our tests."], "caution": "Some of these results are doubtful; see the notes after them.", "values": {"host_band_gap_eV": 4.81, "stable_charges": [1, 0], "further_charges_may_be_stable": true, "transition_levels": [{"charges": "+1/0", "above_valence_band_eV": 4.01, "below_conduction_band_eV": 0.8, "kind": "electron localised at the defect"}], "formation_energy_with_fermi_level_at_valence_band_top_eV": {"+1": -2.59, "0": 1.42}, "formation_energy_with_fermi_level_in_mid_gap_eV": -0.18, "growth_for_these_energies": {"favours_the_defect": "most", "chemical_potentials_from_elements_at_0_K_eV": {"F": -4.93, "O": -3.62}, "in_equilibrium_with": ["elemental Ga", "solid Ba₅Nb₄O₁₅ from the Materials Project", "solid BaF₂ from the Materials Project", "solid BaGa₂O₄ (structure by analogy)"]}, "unpaired_electrons": {"+1": 0, "0": 1}, "capture_of_a_carrier": {"charge_before": 0, "captures": "hole", "zero_phonon_line_eV": 4.01, "relaxation_energy_eV": 0.93, "mean_phonon_energy_meV": 78, "huang_rhys_factor": 12.0, "classical_barrier_to_nonradiative_capture_eV": 2.53, "emission_peak_if_radiative_eV": 3.08, "emission_width_at_300_K_eV": 0.67}}, "structure": {"cell": {"a": 8.064}, "sites": [["Ba", "8c", 0.25, 0.25, 0.25], ["Ga", "4a", 0, 0, 0], ["Nb", "4b", 0.5, 0.5, 0.5], ["O", "24e", 0.2516, 0, 0]], "relaxed_in": "r²SCAN", "starting_structure": "a calculated one from the Alexandria database"}, "ground_state": {"method": "r²SCAN", "program": "our DFT code", "energy_above_hull_meV_per_atom": 0, "magnetic_order": "none"}, "notes_on_the_results": {"notes": ["Aligned by the mean electrostatic potential, HSE06's valence-band top lies 0.77 eV below r²SCAN's, and its conduction-band bottom 0.34 eV above r²SCAN's, whose gap is 3.70 eV with the supercell's settings. Unless it is said below, a deep level stays put while those edges move, so its depth changes by that edge's shift.", "The formation energies and levels are from single points in our DFT code with r²SCAN, at the same k-point, on the structures that VASP relaxed: the perfect cell's and the defect's at charges of +1 and 0, and also as the trapped electron distorts it. The elements' energies are our DFT code's too, as the chemical potentials are. The structures, the spins, the orbitals that decide which states count and the relaxation that follows a capture are VASP's. So are r²SCAN's own gap and band edges above, and the energy by which the perfect crystal traps a carrier, which therefore compares only roughly with the energies here.", "At the level (+1/0) the electron is localised on a single Nb (one with 1 F and 5 O neighbours). Its energy is taken from the orbital that it fills, in the distorted cell with that orbital empty, since r²SCAN would spread it out, and moves with the conduction-band bottom from r²SCAN to HSE06. It isn't known whether the defect can turn negative, since no starting structure put a second electron into the first one's distortion.", "At a charge of +1, it has 1 Ga at 2.11 Å, 1 Nb at 2.23 Å and 4 Ba at 2.86 Å, where O had 1 Nb at 2.00 Å, 1 Ga at 2.03 Å and 4 Ba at 2.85 Å. At a charge of 0 the defect has the localised electron. 76% of its orbital is on one Nb, with 6% on one O nearby. The Nb's 5 bonds to O, of 1.89 to 1.99 Å, lengthen by between 0.01 and 0.11 Å, and its bond to F, of 2.23 Å, hardly changes.", "At a charge of 0 the defect can capture a hole from the valence-band top, which frees 4.01 eV. The atoms then move, by 1.6 amu^½ Å in mass-weighted distance, and give 0.93 eV to phonons, so the emission peaks at 3.08 eV. Of that relaxation, 0.36 eV is the correction for the cell's size, mostly for the ions' polarisation beyond it. The motion and its forces are only those within the cell. By the forces that set off that motion, the phonons' mean energy is 78 meV, and so the Huang–Rhys factor is 12. That makes the band 0.64 eV wide at half its height in the cold, and 0.67 eV at 300 K. The two states' parabolas cross 2.5 eV up, which is the classical barrier to capture without light. Any error in HSE06's gap passes into these energies. Stiff modes rule the phonons' mean energy, so the Huang–Rhys factor is a lower bound. The hole is taken from its band's edge, though by this method it first traps itself in this crystal, by 0.32 eV, which would lower the zero-phonon line by as much. In our tests in GaN, this method's emission peaks were 0.15 to 0.9 eV too low.", "At a charge of −1 the extra electrons spread widely from each of the search's usual starting structures that settled in PBEsol, whose conduction band lies too low. A DX centre isn't ruled out.", "By this method an electron also traps itself in the perfect crystal, by 0.55 eV, so no more than the rest of its depth binds it to the defect.", "F₂ and O₂ are taken as no richer than at 1000 K and 1 bar, and all else is at 0 K. With the Fermi level less than 2.59 eV above the valence-band top its energy is below zero, so it would form until it had pushed the Fermi level back."]}, "run_times": {"this_property": ["Our DFT code, r²SCAN single point (10 atoms, 4×4×4 k-mesh): 5 s on 4 vCPUs (Intel Xeon).", "Our DFT code, HSE06 single point with band energies (10 atoms, 4×4×4 k-mesh, bands at 1 k-point): 11 s on 16 vCPUs (AMD EPYC).", "Our DFT code, r²SCAN single point with band energies (10 atoms, 5×5×5 k-mesh, bands at 4 k-points): 5 s on 4 vCPUs (Intel Xeon).", "Our DFT code, r²SCAN DFPT Γ-point phonons, permittivity and Born charges with their ground state (10 atoms, 4×4×4 k-mesh, further k-points of its own for the field's response): 54 s on 4 vCPUs (Intel Xeon).", "pydefect, finite-size charge corrections, 11 runs: 2 to 3 s each on 4 vCPUs, summing to 28 s.", "Our DFT code, r²SCAN single point, 4 runs (60 atoms, 1 k-point): from 18 s (charged cell) to 42 s on 4 vCPUs (Intel Xeon), summing to 1.9 min.", "Our DFT code, r²SCAN single point with band energies (10 atoms, 5×5×5 k-mesh, bands at 16 k-points): 11 s on 4 vCPUs (Intel Xeon).", "Its runs, timed or not, include those on the perfect crystal, and any on an element, but not those behind its hull of competing phases."]}}